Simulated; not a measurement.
{"formula": "Y2CoGe", "space_group": "Amm2", "property": "relaxed structure and formation energy", "method": {"name": "r²SCAN", "program": "dft", "known_error": "On magnetic metals in our tests, it missed measured formation enthalpies by 0.08 eV per atom and volumes by 2% on average. Its competing phases and elements may have used any of our builds. Put on one zero, their energies agreed within 0.13 meV per atom in nine of ten, but about one magnetic run in fifty ended in another state."}, "notes": ["A learned potential took the relaxation's first steps, and DFT finished it. No distortion of lower symmetry was looked for, except any that an order of spins or orbitals brings, so the crystal may be unstable against one.", "The hull is built from a list of measured and predicted phases of these elements, in the same method. Most of those were relaxed by a learned potential and then loosely by DFT, which in a few left the potential's cell as it was.", "In our tests the cohesive energies of 22 transition metals missed by 0.4 eV per atom on average, and a compound carries its elements' errors in proportion.", "The states at the Fermi level are averaged over about 0.1 eV.", "A label such as Y1 counts that element's sites, in the structure's order.", "The formation energy is relative to hcp Y (ferromagnetic in r²SCAN, unlike the real metal; the moments lower that metal by about 40 meV per Y atom), ferromagnetic fcc Co (lower in r²SCAN than its usual form) and diamond Ge.", "Our list of phases has no other structure of this formula, so none was compared.", "r²SCAN puts the magnetic metals Cr, Fe and Co too low in energy beside many of their compounds, so one that has been made can seem unstable, most of all where that element is among its competing phases. In our tests, the formation energies of CoSb, Co₂P, Zr₂Co, HfCo₂, FeGe, FeSi and Cr₃Si lay about 0.1 to 0.2 eV per atom above measured ones, but those of Pt's alloys with Cr or Fe (CrPt₃, FePt, FePt₃ and Fe₃Pt) lay about as far below.", "r²SCAN can give a metal moments that are too large, or that the real one lacks, and can choose the wrong order."], "structure": {"cell": {"a": 4.081, "b": 3.995, "c": 10.845}, "sites": [["Y", "2a", 0, 0, 0], ["Y", "2b", 0.5, 0, 0.2786], ["Co", "2a", 0, 0, 0.7125], ["Ge", "2b", 0.5, 0, 0.5683]], "relaxed_in": "r²SCAN", "before_relaxation": {"source": "a calculated one from the Open Quantum Materials Database", "space_group": "Amm2", "cell": {"a": 3.982, "b": 4.082, "c": 10.617}, "sites": [["Y", "2a", 0, 0, 0], ["Y", "2b", 0.5, 0, 0.2825], ["Co", "2a", 0, 0, 0.718], ["Ge", "2b", 0.5, 0, 0.5774]]}}, "values": {"formation_energy_eV_per_atom": -0.547, "energy_above_hull_meV_per_atom": 116, "cohesive_energy_eV_per_atom": 4.76, "band_gap_eV": 0.0, "states_at_fermi_level_per_eV_per_atom": 0.61, "unenhanced_sommerfeld_coefficient_mJ_per_K2_per_mol_of_atoms": 1.43, "density_g_per_cm3": 5.81, "volume_Å3_per_atom": 22.1, "magnetic_order": "ferromagnetic", "kind_of_order_is_decided_in_this_method": true, "net_moment_μB_per_formula_unit": 0.9, "dimensions_of_bonding": 3, "is_polar": true, "nearest_neighbours_Å": {"Co–Ge": 2.57, "Y–Co": 2.94, "Y–Ge": 2.95}, "neighbours": {"Y1": "4 Ge at 2.95 Å, 3 Co (2 at 3.05 and 1 at 3.12 Å) and 6 Y (2 at 3.65 and 4 at 3.73 Å)", "Y2": "4 Co at 2.94 Å, 3 Ge (2 at 3.03 and 1 at 3.14 Å) and 6 Y (2 at 3.65 and 4 at 3.73 Å)", "Co": "2 Ge at 2.57 Å (105° apart) and 7 Y (4 at 2.94, 2 at 3.05 and 1 at 3.12 Å)", "Ge": "2 Co at 2.57 Å (105° apart) and 7 Y (4 at 2.95, 2 at 3.03 and 1 at 3.14 Å)"}, "shortest_distances_of_other_pairs_Å": {"Co–Co": 3.99, "Ge–Ge": 3.99}, "lowest_mixture_of_other_formulas": [{"formula": "Y5Ge3", "space_group": "P6_3/mcm", "share_of_atoms": 0.583, "formation_energy_eV_per_atom": -0.927, "structure_is_from": "the Materials Project"}, {"formula": "Y3Co8", "space_group": "Im-3m", "share_of_atoms": 0.344, "formation_energy_eV_per_atom": -0.14, "structure_is_by_analogy": true}, {"formula": "Y4Ge3", "space_group": "I-43d", "share_of_atoms": 0.073, "formation_energy_eV_per_atom": -1.013, "structure_is_by_analogy": true}], "energy_above_that_mixture_meV_per_atom": 116}, "run_times": {"relaxation_and_ground_state": ["The learned potential PET-OMat, first guess at the structure, which DFT may not use (4 atoms): 9 s on 4 vCPUs (AMD EPYC).", "r²SCAN single point, 9 runs: from 11 s (4 atoms, 120 k-points, spin-polarised) to 39 s (8 atoms, 320 k-points, spin-polarised, light settings) on 4 vCPUs, summing to 3.2 min.", "r²SCAN single point, 5 runs (spin-polarised): from 14 s (8 atoms, 240 k-points, light settings) to 35 s (8 atoms, 1,188 k-points) on 16 vCPUs (AMD EPYC), summing to 2.0 min.", "r²SCAN relaxation, 5 runs (spin-polarised): from 14 s (4 atoms, 480 k-points, 6 steps) to 36 s (4 atoms, 2,376 k-points, 4 steps) on 16 vCPUs (AMD EPYC), summing to 2.5 min.", "r²SCAN single point with band energies (4 atoms, 2,376 k-points, bands at 375 k-points, spin-polarised): 29 s on 16 vCPUs (AMD EPYC).", "Together these used 93 vCPU-minutes."]}}